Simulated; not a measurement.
{"property": "capture of carriers at a defect's level", "host": "wurtzite AlN", "formula": "AlN", "space_group": "P6_3mc", "defect": "Ga on a site of Al next to Hf on a site of Al", "symbol": "Ga_Al–Hf_Al", "level": "(+1/0)", "series": ["Capture at the levels of Ga_Al–Hf_Al in wurtzite AlN", "Capture at the (+1/0) level of Ga_Al in wurtzite AlN, alone and with a neighbouring defect", "Capture at the (+1/0) level of Hf_Al in wurtzite AlN, alone and with a neighbouring defect"], "method": "Every value is calculated by DFT, and not measured, in our plane-wave PAW DFT code. Each is under its method's name: the screened hybrid HSE06; DD-r²SCAN, which is r²SCAN with a share of 1/ε∞ = 0.236 of unscreened exact exchange; the middle-range hybrid HISS; or plain r²SCAN, whose gap is too narrow. The cell has 160 sites, on r²SCAN's lattice, with one mean-value k-point and smooth cutoffs centred on 480 eV (HSE06 and HISS) and 510 eV (DD-r²SCAN and r²SCAN). Each charge's start came from a search of many sites, shapes and spins in r²SCAN and HSE06, on an earlier build. HSE06 relaxed those starts. To find two states that a downhill path joins, one charge's structure is then given the other charge and relaxed. Each method relaxed both states at those spins, and followed each along the line through the minima, with closed shells kept unpolarised. Lower electronic states were searched for at both minima's structures, and not at the other points. The points take a looser SCF tolerance than the default, which moved a test's energy by under 0.2 meV. Where the carrier leaves its orbital on the defect, the difference of the two curves is extended as a straight line. Levels have Kumagai and Oba's correction (Phys. Rev. B 89, 195205), and count from that method's own band edges. The ions beyond the cell are added, as a second vibration that a point charge displaces, to the relaxation energies, Huang–Rhys factors, light, barriers and cross-sections. Cross-sections follow Alkauskas, Yan and Van de Walle (Phys. Rev. B 90, 075202), on each method's anharmonic curves. All take HSE06's electron–phonon coupling with the bands within 26 meV of the edge, uncorrected for the cell's charge, and a point charge's Sommerfeld factor at HSE06's harmonic mean mass. That analysis is by our own code. There is no spin–orbit coupling, dispersion term, vibrational entropy or narrowing of the gap by vibrations.", "lab_check": {"result": "This kind missed most of the marks that were set before it was compared with measurements. Only its levels passed. The figures are HSE06's, mostly for Si, Ge and GaN, and no gate oxide or silicon nitride was checked.", "levels": "Passed in HSE06 and DD-r²SCAN, and missed in the other two. 55 of 57 were found, and missed by 0.13 eV on average (10% of the gap), and by up to 0.67. DD-r²SCAN's missed by 0.13, HISS's by 0.18 and r²SCAN's by 0.28. Differences within a host missed by 0.14 eV, which is 90% of their mean size, though those over 0.2 eV had the right sign in 93% of pairs. The only three in oxides (Ga₂O₃ and ZnO) were all about 0.4 eV too shallow (34 to 71% of their depth). HSE06's gaps of GaN and AlN are 8% too narrow, and the other hybrids' 5 to 16% too wide. Oxides' gaps may be further off.", "relaxation_energies": "Missed. 20 were too large by 0.17 eV on average (53% of the measured mean), as an offset and not a factor, and the other hybrids' were larger still. In GaN about 0.07 eV of that comes from how the measured ones are defined. Changes within a host were good to 28%, and those over 0.1 eV had the right sign in 96% of pairs. Ten phonon energies were 37% too low, largely as they leave out the ions beyond the cell.", "light": "Missed. All 16 energies were too low, by 0.45 eV on average (17%; DD-r²SCAN's missed by 12% and HISS's by 11%) and by up to 1.3 in ZnO, though changes over 0.2 eV within a host all had the right sign. Ten widths in GaN were within 11% on average, but their order was unreliable.", "cross_sections": "Missed badly. 30 of 44 got a value. The 16 that release under three times their relaxation energy were off by a median factor of 10, and by up to 10⁵. The other 14 were off by a median factor of about 6,000, and by up to 10¹⁰ or more, nearly all too low, as were all 7 at attractive centres.", "barriers": "Missed. The cross-sections' own had a value for only 11, which missed by 0.02 eV on average, or as much as their size. Of the 16 classical barriers on the curves, 8 were under 0.1 eV, and the rest were 0.12 to 2.3 eV. So a high barrier or a small cross-section here doesn't show that the real capture is slow."}, "known_error": "A random sample, of 69 levels of 25 defects, was repeated in HSE06 in a cell about twice as large, at one k-point. In gaps over 2 eV the levels moved by 0.3% of the gap on average, the relaxation energies by 1.5% of their mean and the barriers by 5% of theirs. In narrower gaps those were 1.3%, 7% and 27%, the last mostly in a few cases. Cross-sections typically moved under twofold, but at worst by over 10⁵ (in Ge). By the later, fuller set of those repeats, about one in nine distances between the minima, and one in seven Huang–Rhys factors, moved by 10% or more. Searching 26 crossings in all coordinates changed their barriers by about 20% of their mean, and lowered 5 by over 0.1 eV. In a small cell, VASP's HSE06 repeated 172 sums of the two relaxation energies to 0.3% of their mean in the wider gaps, and to 0.5% in the narrower. In one more it ended in another electronic state, and was 55% higher. A barrier that rests on an extended curve is rough. Searching 61 defects again, with three times the random moves, found a lower state at 7 of their 183 stable charges (4%).", "definitions": "Q is the mass-weighted distance along the straight line from the higher charge's minimum (x = 0) to the lower's (x = 1). A charge's relaxation energy is its energy at the other's structure above its own minimum. Its phonon energy is from the cell's curvature along Q about that minimum, and its Huang–Rhys factor counts the phonons in its relaxation. A barrier on the curves is the least classical energy at which the two states meet, with the carrier at its band's edge. Tunnelling or a crossing off the line can make a real activation energy far lower, and a repulsive centre's field adds to it. Marcus's is (released − λ)²/4λ, for the mean relaxation energy λ, where the two are within twofold. A capture is inverted if it releases more than the final charge's relaxation energy. Light's energies are vertical ones, between the level and that band's edge. They're given where they lie in the gap and both charges keep the carrier on the defect, and don't show that it glows. A width is at half height, for a Gaussian. It takes one vibration along the line for all those in the cell, and so is narrower than they would give wherever soft and stiff ones both take part. A cross-section is for direct capture by many phonons alone, into one final structure, and is the coefficient over √(3kT/m), with the density-of-states mass. It leaves out capture through excited or hydrogen-like states, other vibrations, Auger capture and light, so a real one can be far larger. The carrier is taken to be in its band, though many oxides trap holes by themselves. A host's atom between the sites, with an empty site beside it, has sometimes just swung aside by about 1 Å, with its bonds whole. A small v is a vacancy.", "notes_with_values_in_HSE06_unless_they_name_another_method": ["Some of these results are doubtful; see the notes after them."], "band_gap_eV": {"HSE06": 5.59, "DD-r²SCAN": 6.65, "HISS": 6.62, "r²SCAN": 4.91}, "level_above_valence_band_eV": {"HSE06": 4.94, "DD-r²SCAN": 5.44, "HISS": 5.48, "r²SCAN": 4.35}, "distance_between_the_minima_u½Å": {"HSE06": 2.15, "DD-r²SCAN": 2.23, "HISS": 2.2, "r²SCAN": 2.18}, "longest_move_of_an_atom_Å": {"HSE06": 0.13, "DD-r²SCAN": 0.13, "HISS": 0.13, "r²SCAN": 0.13}, "part_of_each_relaxation_energy_from_ions_beyond_the_cell_eV": 0.2, "states": [{"charge": 1, "net_spin_μB": 0, "structure_in_HSE06": "One Ga lies on a 4-fold site of Al, with 4 N at 1.93 to 1.97 Å. One Hf lies on a 4-fold site of Al, with 5 N at 2.02 to 2.91 Å. Those two atoms are 3.20 Å apart.", "relaxation_energy_eV": {"HSE06": 1.07, "DD-r²SCAN": 1.17, "HISS": 1.18, "r²SCAN": 1.09}, "phonon_energy_meV": {"HSE06": 40, "DD-r²SCAN": 41, "HISS": 41, "r²SCAN": 40}, "Huang_Rhys_factor": {"HSE06": 24.0, "DD-r²SCAN": 26.0, "HISS": 25.0, "r²SCAN": 24.0}}, {"charge": 0, "net_spin_μB": 1, "structure_in_HSE06": "One Ga lies on a 4-fold site of Al, with 4 N at 1.93 to 1.95 Å. One Hf lies on a 4-fold site of Al, with 5 N at 2.03 to 2.94 Å. Those two atoms are 3.14 Å apart.", "relaxation_energy_eV": {"HSE06": 0.76, "DD-r²SCAN": 0.91, "HISS": 0.86, "r²SCAN": 0.82}, "phonon_energy_meV": {"HSE06": 38, "DD-r²SCAN": 39, "HISS": 39, "r²SCAN": 38}, "Huang_Rhys_factor": {"HSE06": 17.0, "DD-r²SCAN": 20.0, "HISS": 18.0, "r²SCAN": 18.0}}], "electron_capture": {"reaction": "Ga_Al–Hf_Al(+1) + e⁻ → Ga_Al–Hf_Al(0)", "centre": "attractive", "energy_released_eV": {"HSE06": 0.65, "DD-r²SCAN": 1.21, "HISS": 1.13, "r²SCAN": 0.56}, "barrier_rests_on_an_extended_curve_in": "HSE06, DD-r²SCAN and HISS", "barrier_on_the_curves_eV": {"HSE06": 0.01, "DD-r²SCAN": 0.05, "HISS": 0.01, "r²SCAN": 0.03}, "Marcus's_barrier_eV": {"HSE06": 0.02, "DD-r²SCAN": 0.01, "HISS": 0.0, "r²SCAN": 0.04}, "emitted_light_eV": {"DD-r²SCAN": 0.3, "HISS": 0.28}, "absorbed_light_that_frees_the_carrier_eV": {"HSE06": 1.72, "DD-r²SCAN": 2.39, "HISS": 2.32, "r²SCAN": 1.65}, "direct_multiphonon_cross_section_at_300_K_cm²": {"HSE06": 9.1e-14, "DD-r²SCAN": 5.5e-14, "HISS": 9.2e-14, "r²SCAN": 5.3e-14}, "its_range_among_the_hybrids_in_decades": 0.2, "in_HSE06": {"coupling_eV_per_u½Å": 0.043, "coupling_taken_at": "Ga_Al–Hf_Al(0)", "Sommerfeld_factor_at_300_K": 11.0, "coefficient_at_300_K_cm³_per_s": 1.9e-06, "cross_section_cm²": {"150 K": 2e-13, "450 K": 5.5e-14}, "its_activation_energy_near_300_K_eV": -0.03}}, "hole_capture": {"reaction": "Ga_Al–Hf_Al(0) + h⁺ → Ga_Al–Hf_Al(+1)", "centre": "neutral", "energy_released_eV": {"HSE06": 4.94, "DD-r²SCAN": 5.44, "HISS": 5.48, "r²SCAN": 4.35}, "barrier_on_the_curves_eV": {"HSE06": "over 2.5", "DD-r²SCAN": "over 2.5", "HISS": "over 2.5", "r²SCAN": "over 2.5"}, "Marcus's_barrier_eV": {"HSE06": "over 2.5", "DD-r²SCAN": "over 2.5", "HISS": "over 2.5", "r²SCAN": "over 2.5"}, "emitted_light_eV": {"HSE06": 3.87, "DD-r²SCAN": 4.26, "HISS": 4.3, "r²SCAN": 3.25}, "its_width_at_0_K_eV": {"HSE06": 0.57, "DD-r²SCAN": 0.59, "HISS": 0.6, "r²SCAN": 0.57}, "absorbed_light_that_frees_the_carrier_eV": {"DD-r²SCAN": 6.34, "HISS": 6.34}, "doubts_on_the_cross_section": "In HSE06 the capture releases over three times its relaxation energy, where one vibration gives far too little, and other routes usually take over.", "direct_multiphonon_cross_section_at_300_K_cm²": {"HSE06": "under 1e-24", "DD-r²SCAN": "under 1e-24", "HISS": "under 1e-24", "r²SCAN": "under 1e-24"}, "in_HSE06": {"coupling_eV_per_u½Å": 0.0005, "coupling_taken_at": "Ga_Al–Hf_Al(0)", "Sommerfeld_factor_at_300_K": 1.0}}, "agreement_between_methods": {"the_level_lies": {"in the gap's upper half": "HSE06, DD-r²SCAN, HISS and r²SCAN"}, "the_lower_barrier_on_the_curves_is": {"the electron's": "HSE06, DD-r²SCAN, HISS and r²SCAN"}, "the_electron's_capture_is": {"not inverted": "HSE06 and r²SCAN", "inverted": "DD-r²SCAN and HISS"}, "the_hole's_capture_is": {"inverted": "HSE06, DD-r²SCAN, HISS and r²SCAN"}, "range_of_λ_among_the_hybrids_as_percent_of_its_mean": 13}, "atoms_in_HSE06": {"orbital_that_takes_the_carrier": "By Löwdin's projections at x = 0.5 and one k-point, which can make like atoms differ, it has 42% on Hf1 (mostly d), 9% on Al4 (mostly p), 9% on Al3 (mostly p) and 6% on N6 (mostly p), and 5% on the half of the atoms that is furthest from the defect.", "bonds_and_near_distances_that_change_most_Å_from_+1_to_0": ["N6–Hf1 2.022 → 2.123", "Al4–N10 1.861 → 1.924", "Al3–N9 1.861 → 1.923", "N4–Hf1 2.037 → 2.088", "Al1–N7 1.913 → 1.873", "Al2–N5 1.911 → 1.872"], "columns": "atom | place at x = 0, in Å from the defect's middle | move to x = 1, in Å | moments at x = 0 and 1, in μB | Bader charges likewise", "nearest_atoms": ["Ga1 | 0.79 0.46 1.31 | -0.03 -0.01 -0.01 | 0.00 0.02 | 1.68 1.67", "Hf1 | -0.79 -0.46 -1.31 | 0.00 0.12 0.00 | 0.00 0.34 | 2.39 2.03", "N1 | 0.76 0.44 3.23 | 0.00 -0.01 0.01 | 0.00 0.00 | -2.28 -2.29", "N2 | 0.76 2.28 0.66 | 0.01 0.01 0.04 | 0.00 0.03 | -2.28 -2.29", "N3 | 2.35 -0.48 0.66 | -0.01 0.00 -0.01 | 0.00 0.00 | -2.28 -2.29", "N4 | -0.84 -0.48 0.73 | 0.00 -0.04 0.05 | 0.00 0.03 | -2.10 -2.13", "N5 | -2.47 0.51 -1.86 | -0.06 -0.02 -0.07 | 0.00 0.03 | -2.27 -2.34", "N6 | -0.79 -2.40 -1.86 | 0.00 0.01 0.03 | 0.00 0.03 | -2.27 -2.34", "N7 | 0.89 0.52 -1.86 | 0.06 -0.02 -0.07 | 0.00 0.03 | -2.27 -2.34", "Al1 | 0.81 0.47 -3.77 | 0.01 -0.01 -0.03 | 0.00 0.01 | 2.48 2.48", "Al2 | -2.40 0.47 -3.77 | -0.01 -0.01 -0.03 | 0.00 0.01 | 2.48 2.48", "Al3 | 0.80 2.30 -1.23 | -0.09 -0.07 0.03 | 0.00 0.10 | 2.48 2.46", "Al4 | -2.38 2.29 -1.22 | 0.09 -0.06 0.03 | 0.00 0.11 | 2.48 2.46", "N8 | -0.80 3.12 -1.82 | 0.00 0.06 -0.04 | 0.00 0.05 | -2.48 -2.52", "N9 | 2.34 3.16 -1.82 | -0.04 -0.03 0.02 | 0.00 0.00 | -2.48 -2.48", "N10 | -3.92 3.15 -1.81 | 0.04 -0.03 0.02 | 0.00 0.00 | -2.48 -2.48"]}, "curves_in_HSE06": {"columns": "x | Q in u½Å | the cell's energy in eV above its own minimum, of Ga_Al–Hf_Al(+1) | of Ga_Al–Hf_Al(0). Brackets mark a point that the curve leaves out, as one charge's electrons are changing their state there or before it, and a dash one that wasn't obtained.", "points": ["-1.70 | -3.64 | 2.603 | –", "-1.25 | -2.68 | 1.402 | –", "-0.82 | -1.76 | 0.602 | –", "-0.40 | -0.86 | 0.141 | (0.787)", "0.00 | 0.00 | 0.000 | (0.559)", "0.25 | 0.54 | 0.055 | 0.360", "0.50 | 1.07 | 0.220 | 0.175", "0.75 | 1.61 | 0.493 | 0.047", "1.00 | 2.15 | 0.874 | 0.000", "1.44 | 3.09 | 1.800 | 0.159", "1.84 | 3.96 | 2.946 | 0.612", "2.26 | 4.86 | 4.409 | 1.409", "2.69 | 5.79 | 6.228 | 2.608"]}, "host_crystal": {"primitive_cell_Å": ["3.1071 0.0000 0.0000", "-1.5536 2.6908 0.0000", "0.0000 0.0000 4.9789"], "supercell_matrix": [[-4, 0, 0], [1, -2, 2], [2, 5, 0]], "nearest_image_Å": 12.4, "means_over_directions_in_r²SCAN": {"optical_permittivity": 4.24, "static_permittivity": 8.23, "mean_longitudinal_optical_phonon_meV": 113}, "masses_of_one_band_and_valley_in_HSE06": {"electron": {"density_of_states": 0.3, "harmonic_mean": 0.3}, "hole": {"density_of_states": 1.6, "harmonic_mean": 0.64}}}, "notes_on_the_results": {"notes_with_values_in_HSE06_unless_they_name_another_method": ["In HSE06 and HISS the carrier changes its orbital on the defect between the minima. The curves keep to one orbital, so barriers beyond that change are less sure."]}, "run_times": ["HSE06 relaxation and search for lower electronic states in our DFT code, 3 runs (160 atoms): 17 to 21 s each on one H100.", "HSE06 in our DFT code: both charges' relaxations, the points of both curves, and the searches for lower electronic states (160 atoms): 138 s on one H100.", "HSE06 relaxation of the perfect supercell, and band edges in the primitive cell, in our DFT code (160 atoms): 16 s on one H200.", "HSE06 electron–phonon couplings with the band edges in our DFT code (160 atoms): 95 s on one H100.", "DD-r²SCAN in our DFT code: both charges' relaxations, the points of both curves, and the searches for lower electronic states (160 atoms): 270 s on one H100.", "DD-r²SCAN relaxation of the perfect supercell, and band edges in the primitive cell, in our DFT code (160 atoms): 17 s on one H200.", "HISS in our DFT code: both charges' relaxations, the points of both curves, and the searches for lower electronic states (160 atoms): 218 s on one H100.", "HISS relaxation of the perfect supercell, and band edges in the primitive cell, in our DFT code (160 atoms): 34 s on one H200.", "r²SCAN in our DFT code: both charges' relaxations, the points of both curves, and the searches for lower electronic states (160 atoms): 527 s on 32 vCPUs (AMD EPYC 9755).", "r²SCAN relaxation of the perfect supercell, and band edges in the primitive cell, in our DFT code (160 atoms): 12 s on one H200."]}